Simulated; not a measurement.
{"formula": "KBaAsS4", "space_group": "P2_1/m", "property": "electric field gradients and quadrupole couplings", "method": {"name": "r²SCAN+rVV10", "program": "dft", "known_error": "In our tests on 74 crystals, 83 quadrupole couplings of various elements lay typically 10% from the measured ones, and within 25% four times in five, though small ones can be far off."}, "notes": ["The gradients are for atoms at rest. Vzz is the tensor's principal value of largest size. A coupling is the size of eQVzz/h, for the isotope's tabulated quadrupole moment Q (Stone, IAEA, INDC(NDS)-0833, 2021). A site's number counts its element's sites in the structure's order.", "The remaining notes are on the crystal's structure and ground state.", "The gap in r²SCAN+rVV10 is typically 20 to 30% too narrow, by our tests."], "caution": "Some of these results are doubtful; see the notes after them.", "structure": {"cell": {"a": 6.766, "b": 6.785, "c": 8.99, "beta": 107.4}, "sites": [["K", "2e", 0.2074, 0.25, 0.4271], ["Ba", "2e", 0.2797, 0.25, 0.9596], ["As", "2e", 0.6914, 0.25, 0.7823], ["S", "2e", 0.8409, 0.25, 0.0361], ["S", "2e", 0.9094, 0.25, 0.6506], ["S", "4f", 0.5084, 0.0048, 0.2682]], "relaxed_in": "r²SCAN+rVV10", "starting_structure": "a calculated one from the Alexandria database"}, "values": {"sites": {"K": {"Vzz_1e21_V_per_m2": 0.91, "asymmetry": 0.9, "isotope": "39K", "quadrupole_coupling_size_MHz": 1.32, "highest_NQR_line_MHz": 0.745}, "Ba": {"Vzz_1e21_V_per_m2": -7.16, "asymmetry": 0.09, "isotope": "137Ba", "quadrupole_coupling_size_MHz": 40.9, "highest_NQR_line_MHz": 20.5}, "As": {"Vzz_1e21_V_per_m2": 3.29, "asymmetry": 0.01, "Vzz_axis": "towards a neighbouring S", "isotope": "75As", "quadrupole_coupling_size_MHz": 24.8, "highest_NQR_line_MHz": 12.4}, "S1": {"Vzz_1e21_V_per_m2": 19.9, "asymmetry": 0.04, "isotope": "33S", "quadrupole_coupling_size_MHz": 33.4, "highest_NQR_line_MHz": 16.7}, "S2": {"Vzz_1e21_V_per_m2": 21.7, "asymmetry": 0.04, "isotope": "33S", "quadrupole_coupling_size_MHz": 36.5, "highest_NQR_line_MHz": 18.2}, "S3": {"Vzz_1e21_V_per_m2": 21.1, "asymmetry": 0.03, "isotope": "33S", "quadrupole_coupling_size_MHz": 35.4, "highest_NQR_line_MHz": 17.7}}}, "ground_state": {"method": "r²SCAN+rVV10", "program": "dft", "energy_above_hull_meV_per_atom": 0, "magnetic_order": "none"}, "notes_on_the_results": {"notes": ["By Löwdin's projections, As's p orbital along the axis of Vzz holds 0.91 electrons, and the two across it 0.92 each on average. These counts move charge from anions to cations, so they compare only between sites with like neighbours, and to about 0.03 electron. In our tests an imbalance of under 0.2 electron followed the gradient poorly.", "Where the asymmetry is near 1, Vzz's sign and axis say little."]}, "run_times": {"this_property": ["r²SCAN+rVV10 single point with electric field gradients (14 atoms, 96 k-points): 11 s on 16 vCPUs (Intel Xeon).", "r²SCAN+rVV10 single point (14 atoms, 96 k-points): 23 s on 16 vCPUs (Intel Xeon).", "Together these used 9.1 vCPU-minutes."]}}